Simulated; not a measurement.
{"formula": "TlCr5Se8", "space_group": "C2/m", "property": "relaxed structure and ground state", "method": {"name": "OFR2", "program": "VASP 6.6.1", "in_general": "The crystal is relaxed with density functional theory in VASP, a plane-wave PAW code, using OFR2, a meta-GGA functional that takes the density's Laplacian in place of the orbitals' kinetic energy, with spin. DFT starts from a learned potential's guess (PET-MAD or PET-OMat) where that lies near the starting structure, and from the starting structure too where the guess goes far. A few collinear magnetic orders are tried wherever a moment survives, and the relaxation keeps the starting symmetry unless such an order lowers it. All this is at 0 K, for perfectly ordered crystals, without zero-point energy, spin–orbit coupling, a Hubbard U or long-range dispersion forces. VASP gives the energies, forces and stresses, and our own optimiser moves the atoms and the cell, with the stress corrected for the finite cutoff. In our tests 14 of 17 magnets with up to four atoms gave a result, for 4 to 38 core-hours each, and most larger ones hadn't after three hours on 16 CPUs. Its stress missed its energy's slope by enough to move the volumes of elemental H, Mn and Fe by 4 to 5%, and its forces on Zr were noisy by up to 0.08 eV/Å. Two elements that it doesn't take here converged in it to energies that seem too low by over 0.1 eV per atom, and a compound could do the same.", "caveats": ["Spin–orbit coupling, which is left out, may narrow or close this gap. In our tests on 202 insulators with thallium, pooled over methods from PBE and r²SCAN to hybrids and G₀W₀, it took 0.15 eV off the gap in the median, and up to 1.0.", "In our tests this functional took one or more elements, which it isn't run on, to energies that seem too low by over 0.1 eV per atom. A compound could do the same."]}, "structure": {"cell": {"a": 18.369, "b": 3.61, "c": 8.835, "beta": 104.31}, "sites": [["Tl", "2a", 0, 0, 0], ["Cr", "2d", 0, 0.5, 0.5], ["Cr", "4i", 0.1559, 0, 0.4858], ["Cr", "4i", 0.2048, 0, 0.8297], ["Se", "4i", 0.0711, 0, 0.6662], ["Se", "4i", 0.2604, 0, 0.3449], ["Se", "4i", 0.3309, 0, 0.0097], ["Se", "4i", 0.4136, 0, 0.6787]], "relaxed_in": "OFR2", "starting_structure": "a measured one from the Crystallography Open Database", "before_relaxation": {"space_group": "C2/m", "cell": {"a": 18.699, "b": 3.594, "c": 8.942, "beta": 104.7}, "sites": [["Tl", "2a", 0, 0, 0], ["Cr", "2d", 0, 0.5, 0.5], ["Cr", "4i", 0.1571, 0, 0.4819], ["Cr", "4i", 0.2046, 0, 0.8336], ["Se", "4i", 0.0738, 0, 0.6613], ["Se", "4i", 0.2604, 0, 0.3425], ["Se", "4i", 0.3319, 0, 0.007], ["Se", "4i", 0.415, 0, 0.6789]]}}, "values": {"volume_Å3_per_atom": 20.27, "density_g_per_cm3": 6.41, "formation_energy_eV_per_atom": -0.672, "band_gap_eV": 0.43, "least_direct_gap_eV": 0.8, "magnetic_order": "antiferromagnetic", "net_spin_moment_μB_per_formula_unit": 0.0, "largest_atomic_spin_moment_μB": 2.69}, "measured": ["Measured at an unlisted temperature: a = 18.699 Å, b = 3.594 Å, c = 8.942 Å and β = 104.70° (Klepp and Boller, Journal of Solid State Chemistry 48, 388, 1983; COD 1536714). The relaxed volume is 2.3% smaller. In the measured cell, the relaxed fractional coordinates put every atom within 0.08 Å of its measured place."], "notes_on_the_results": {"notes": ["Relaxed TlCr₅Se₈: space group C2/m, 14 atoms in the primitive cell, 20.27 Å³ per atom, 6.41 g/cm³", "Neighbours: Tl has 10 Se (4 at 3.41, 2 at 3.51 and 4 at 3.61 Å) and 2 Tl at 3.61 Å. Cr1 has 6 Se (4 at 2.48 and 2 at 2.50 Å) [CrSe₆ octahedron, angles 87 to 93°]. Cr2 and Cr3 have 6 Se at 2.46 to 2.59 Å and 1 Cr at 2.95 Å [CrSe₆ octahedron, angles 83 to 94°]. Se1 has 4 Cr (2 at 2.48, 1 at 2.49 and 1 at 2.52 Å) and 1 Tl at 3.51 Å. Se2 has 5 Cr (1 at 2.53, 2 at 2.56 and 2 at 2.59 Å). Se3 and Se4 have 3 Cr at 2.46 to 2.50 Å and 2 Tl at 3.41 to 3.61 Å.", "Formation energy: −0.672 eV per atom, from hcp Tl (space group P6_3/mmc), antiferromagnetic bcc Cr (space group Im-3m) and trigonal Se (space group P3_121).", "Magnetism: antiferromagnetic, with no net moment. Spins are opposed in all of the Cr2–Cr3 pairs at 2.95 Å and in all of the Cr1–Cr2 pairs at 3.41 Å. The moments within atomic spheres, whose radii are about 0.4 of each atom's shortest bond and so grow with it, are Cr1 ±2.59, Cr2 ±2.60, Cr3 ±2.69, Se3 ±0.08 μB.", "This is the lowest state found from 39 collinear starts. On one structure close to the final one, rougher runs with fewer k-points give the states these energies in meV per Cr, by the share of pairs that are opposed: this order (all of Cr2–Cr3 at 2.95 Å, all of Cr1–Cr2 at 3.41 Å, none of Cr3–Cr3 at 3.55 Å and all of Cr2–Cr2 at 3.85 Å), −55; all of Cr2–Cr3 at 2.95 Å, all of Cr1–Cr2 at 3.41 Å, none of Cr3–Cr3 at 3.55 Å and none of Cr2–Cr2 at 3.85 Å, −54; all of Cr2–Cr3 at 2.95 Å, all of Cr1–Cr2 at 3.41 Å, all of Cr3–Cr3 at 3.55 Å and all of Cr2–Cr2 at 3.85 Å, −49; parallel, 0. With each relaxed and with the full k-points, this state lies 26 meV per Cr below parallel spins. The list leaves out further states, from −26 up.", "Band gap (OFR2): 0.43 eV, indirect. The least direct gap is 0.80 eV. That is in the zone of the magnetic cell, which is twice as large as the crystal's primitive cell and folds its bands. Spin–orbit coupling, which is left out, may narrow or close this gap. In our tests on 202 insulators with thallium, pooled over methods from PBE and r²SCAN to hybrids and G₀W₀, it took 0.15 eV off the gap in the median, and up to 1.0."]}, "run_times": {"this_calculation": ["VASP, OFR2 single point, 2 runs (14 atoms, light settings): 6.3 min (25 k-points, spin-polarised) and 6.5 min (36 k-points) on 4 vCPUs (AMD EPYC).", "VASP, OFR2 single point, 43 runs (spin-polarised): from 2.1 min (14 atoms, 36 k-points, light settings) to 2.3 h (28 atoms, 45 k-points) on 16 vCPUs, summing to 9.0 h.", "The learned potential PET-OMat, finite-difference Hessian to precondition DFT's relaxation, 12 runs: from 7 s (14 atoms) to 16 s (28 atoms) on 4 vCPUs, summing to 2.6 min.", "VASP, OFR2 relaxation, 3 runs (14 atoms, spin-polarised): from 2.7 h (60 k-points, 10 steps) to 3.9 h (40 k-points, 6 steps) on 16 vCPUs (AMD EPYC), summing to 10 h.", "VASP, OFR2 relaxation, 8 runs (spin-polarised): from 42 min (14 atoms, 80 k-points, 3 steps) to 6.8 h (28 atoms, 40 k-points, 10 steps) on 32 vCPUs, summing to 23 h.", "VASP, OFR2 relaxation, with its SCF unconverged (14 atoms, 40 k-points, spin-polarised): 62 min on 16 vCPUs (AMD EPYC).", "VASP, check of an input that wasn't run, unfinished: 1 s on 16 vCPUs (AMD EPYC).", "VASP, OFR2 relaxation, unfinished (28 atoms, 40 k-points, spin-polarised): 10 h on 32 vCPUs (AMD EPYC).", "VASP, OFR2 single point with band energies (28 atoms, 45 k-points, bands at 149 k-points, spin-polarised): 88 min on 32 vCPUs (AMD EPYC).", "Together these used 1441 vCPU-hours."]}}